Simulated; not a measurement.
{"series": "dissociative adsorption, as the crystal changes (reaction: AsH₃(g) → AsH₂* + H*; face: (001)-2×1; cover of the other sites: none; strain: that of growth on Si; at the two atoms of one dimer (bare Si and bare Ge))", "what_changes": "the crystal", "about": "These values are gathered from the members' own records, and the series may have further members that aren't given here. A pair of members is compared in the methods that have both. The methods disagree on it if two put it in opposite orders, each by more than any stated margin, and it's otherwise too close to tell if one is within that margin. Signs are counted likewise. A percentage is null where the mean size is within the margin. Agreement between methods doesn't show that they're right.", "quantities": [{"quantity": "the barrier from the lowest earlier minimum on the surface to the saddle, in eV", "methods_and_checks": ["Plane-wave PAW DFT on slabs in the DFT code, with no zero-point terms. A learned potential proposed the structures, r²SCAN+rVV10 converged them, and any other method is a single point on those. This sort of step missed our check against measurements. Against 3 measured activation energies of hydrides' and HCl's sticking on Si(001) and Ge(001), with zero-point terms added and the lowest of our mechanisms for each, r²SCAN+rVV10 was off by 0.33 eV on average (98% of their mean size), and too low in each. On the same structures the error was 0.26 eV (77%) in HSE06-D3(BJ), 0.21 eV (62%) in rev-vdW-DF2, 0.19 eV (57%) in RPBE. An apparent activation energy of sticking is only a rough measure of the saddle's energy from the gas. RPBE has no dispersion term, so can put a state that dispersion binds, as it does a large adsorbed molecule, far too high. The methods' agreement is therefore also counted without it."], "members": [{"member": "Si", "note": "Its own record lists a doubt. Its reaction energy is for the product in which AsH₂ goes to the Ge atom and H to the Si atom, and its other values are for a path on which AsH₂ goes to the Si atom and H to the Ge atom.", "r²SCAN+rVV10": 0.72, "HSE06-D3(BJ)": 0.82, "rev-vdW-DF2": 0.72, "RPBE": 0.7}, {"member": "Si₀.₅Ge₀.₅", "note": "Its own record lists a doubt. Its reaction energy is for the product in which AsH₂ goes to the Ge atom and H to the Si atom, and its other values are for a path on which AsH₂ goes to the Si atom and H to the Ge atom.", "r²SCAN+rVV10": 0.68, "HSE06-D3(BJ)": 0.79, "rev-vdW-DF2": 0.69, "RPBE": 0.7}, {"member": "Si₀.₇₅Ge₀.₂₅", "note": "Its own record lists a doubt. Its reaction energy is for the product in which AsH₂ goes to the Ge atom and H to the Si atom, and its other values are for a path on which AsH₂ goes to the Si atom and H to the Ge atom.", "r²SCAN+rVV10": 0.71, "HSE06-D3(BJ)": 0.82, "rev-vdW-DF2": 0.71, "RPBE": 0.69}], "agreement": {"margin": 0.03, "all methods but RPBE": {"on_each_member's_sign": {"agree": 3, "disagree": 0}, "on_each_pair's_order": {"agree": 0, "disagree": 0, "too_close_to_tell": 3}}, "all methods": {"on_each_member's_sign": {"agree": 3, "disagree": 0}, "on_each_pair's_order": {"agree": 0, "disagree": 0, "too_close_to_tell": 3}}, "HSE06-D3(BJ) against r²SCAN+rVV10": {"on_each_member's_sign": {"agree": 3, "disagree": 0}, "on_each_pair's_order": {"agree": 0, "disagree": 0, "too_close_to_tell": 3}, "mean_difference": 0.107, "mean_absolute_difference_as_percent_of_the_mean_size": 15.2, "mean_absolute_difference_in_changes_between_members_as_percent_of_their_mean_size": null}, "rev-vdW-DF2 against r²SCAN+rVV10": {"on_each_member's_sign": {"agree": 3, "disagree": 0}, "on_each_pair's_order": {"agree": 0, "disagree": 0, "too_close_to_tell": 3}, "mean_difference": 0.00333, "mean_absolute_difference_as_percent_of_the_mean_size": 0.5, "mean_absolute_difference_in_changes_between_members_as_percent_of_their_mean_size": null}, "RPBE against r²SCAN+rVV10": {"on_each_member's_sign": {"agree": 3, "disagree": 0}, "on_each_pair's_order": {"agree": 0, "disagree": 0, "too_close_to_tell": 3}, "mean_difference": -0.00667, "mean_absolute_difference_as_percent_of_the_mean_size": 2.8, "mean_absolute_difference_in_changes_between_members_as_percent_of_their_mean_size": null}}}, {"quantity": "the largest rise on the whole way from the reactants to the products, any desorption included, in eV", "methods_and_checks": ["Plane-wave PAW DFT on slabs in the DFT code, with no zero-point terms. A learned potential proposed the structures, r²SCAN+rVV10 converged them, and any other method is a single point on those. This sort of step missed our check against measurements. Against 3 measured activation energies of hydrides' and HCl's sticking on Si(001) and Ge(001), with zero-point terms added and the lowest of our mechanisms for each, r²SCAN+rVV10 was off by 0.33 eV on average (98% of their mean size), and too low in each. On the same structures the error was 0.26 eV (77%) in HSE06-D3(BJ), 0.21 eV (62%) in rev-vdW-DF2, 0.19 eV (57%) in RPBE. An apparent activation energy of sticking is only a rough measure of the saddle's energy from the gas. RPBE has no dispersion term, so can put a state that dispersion binds, as it does a large adsorbed molecule, far too high. The methods' agreement is therefore also counted without it."], "members": [{"member": "Si", "note": "Its own record lists a doubt. Its reaction energy is for the product in which AsH₂ goes to the Ge atom and H to the Si atom, and its other values are for a path on which AsH₂ goes to the Si atom and H to the Ge atom.", "r²SCAN+rVV10": 0.72, "HSE06-D3(BJ)": 0.82, "rev-vdW-DF2": 0.72, "RPBE": 0.7}, {"member": "Si₀.₅Ge₀.₅", "note": "Its own record lists a doubt. Its reaction energy is for the product in which AsH₂ goes to the Ge atom and H to the Si atom, and its other values are for a path on which AsH₂ goes to the Si atom and H to the Ge atom.", "r²SCAN+rVV10": 0.68, "HSE06-D3(BJ)": 0.79, "rev-vdW-DF2": 0.69, "RPBE": 0.7}, {"member": "Si₀.₇₅Ge₀.₂₅", "note": "Its own record lists a doubt. Its reaction energy is for the product in which AsH₂ goes to the Ge atom and H to the Si atom, and its other values are for a path on which AsH₂ goes to the Si atom and H to the Ge atom.", "r²SCAN+rVV10": 0.71, "HSE06-D3(BJ)": 0.82, "rev-vdW-DF2": 0.71, "RPBE": 0.69}], "agreement": {"margin": 0.03, "all methods but RPBE": {"on_each_member's_sign": {"agree": 3, "disagree": 0}, "on_each_pair's_order": {"agree": 0, "disagree": 0, "too_close_to_tell": 3}}, "all methods": {"on_each_member's_sign": {"agree": 3, "disagree": 0}, "on_each_pair's_order": {"agree": 0, "disagree": 0, "too_close_to_tell": 3}}, "HSE06-D3(BJ) against r²SCAN+rVV10": {"on_each_member's_sign": {"agree": 3, "disagree": 0}, "on_each_pair's_order": {"agree": 0, "disagree": 0, "too_close_to_tell": 3}, "mean_difference": 0.107, "mean_absolute_difference_as_percent_of_the_mean_size": 15.2, "mean_absolute_difference_in_changes_between_members_as_percent_of_their_mean_size": null}, "rev-vdW-DF2 against r²SCAN+rVV10": {"on_each_member's_sign": {"agree": 3, "disagree": 0}, "on_each_pair's_order": {"agree": 0, "disagree": 0, "too_close_to_tell": 3}, "mean_difference": 0.00333, "mean_absolute_difference_as_percent_of_the_mean_size": 0.5, "mean_absolute_difference_in_changes_between_members_as_percent_of_their_mean_size": null}, "RPBE against r²SCAN+rVV10": {"on_each_member's_sign": {"agree": 3, "disagree": 0}, "on_each_pair's_order": {"agree": 0, "disagree": 0, "too_close_to_tell": 3}, "mean_difference": -0.00667, "mean_absolute_difference_as_percent_of_the_mean_size": 2.8, "mean_absolute_difference_in_changes_between_members_as_percent_of_their_mean_size": null}}}, {"quantity": "the saddle's energy from the gas, in eV", "methods_and_checks": ["Plane-wave PAW DFT on slabs in the DFT code, with no zero-point terms. A learned potential proposed the structures, r²SCAN+rVV10 converged them, and any other method is a single point on those. This sort of step missed our check against measurements. Against 3 measured activation energies of hydrides' and HCl's sticking on Si(001) and Ge(001), with zero-point terms added and the lowest of our mechanisms for each, r²SCAN+rVV10 was off by 0.33 eV on average (98% of their mean size), and too low in each. On the same structures the error was 0.26 eV (77%) in HSE06-D3(BJ), 0.21 eV (62%) in rev-vdW-DF2, 0.19 eV (57%) in RPBE. An apparent activation energy of sticking is only a rough measure of the saddle's energy from the gas. RPBE has no dispersion term, so can put a state that dispersion binds, as it does a large adsorbed molecule, far too high. The methods' agreement is therefore also counted without it."], "members": [{"member": "Si", "note": "Its own record lists a doubt. Its reaction energy is for the product in which AsH₂ goes to the Ge atom and H to the Si atom, and its other values are for a path on which AsH₂ goes to the Si atom and H to the Ge atom.", "r²SCAN+rVV10": -0.36, "HSE06-D3(BJ)": -0.43, "rev-vdW-DF2": -0.19, "RPBE": 0.23}, {"member": "Si₀.₅Ge₀.₅", "note": "Its own record lists a doubt. Its reaction energy is for the product in which AsH₂ goes to the Ge atom and H to the Si atom, and its other values are for a path on which AsH₂ goes to the Si atom and H to the Ge atom.", "r²SCAN+rVV10": -0.29, "HSE06-D3(BJ)": -0.35, "rev-vdW-DF2": -0.08, "RPBE": 0.34}, {"member": "Si₀.₇₅Ge₀.₂₅", "note": "Its own record lists a doubt. Its reaction energy is for the product in which AsH₂ goes to the Ge atom and H to the Si atom, and its other values are for a path on which AsH₂ goes to the Si atom and H to the Ge atom.", "r²SCAN+rVV10": -0.3, "HSE06-D3(BJ)": -0.37, "rev-vdW-DF2": -0.12, "RPBE": 0.3}], "agreement": {"margin": 0.03, "all methods but RPBE": {"on_each_member's_sign": {"agree": 3, "disagree": 0}, "on_each_pair's_order": {"agree": 2, "disagree": 0, "too_close_to_tell": 1}}, "all methods": {"on_each_member's_sign": {"agree": 0, "disagree": 3}, "on_each_pair's_order": {"agree": 2, "disagree": 0, "too_close_to_tell": 1}}, "HSE06-D3(BJ) against r²SCAN+rVV10": {"on_each_member's_sign": {"agree": 3, "disagree": 0}, "on_each_pair's_order": {"agree": 2, "disagree": 0, "too_close_to_tell": 1}, "mean_difference": -0.0667, "mean_absolute_difference_as_percent_of_the_mean_size": 21.1, "mean_absolute_difference_in_changes_between_members_as_percent_of_their_mean_size": 14.3}, "rev-vdW-DF2 against r²SCAN+rVV10": {"on_each_member's_sign": {"agree": 3, "disagree": 0}, "on_each_pair's_order": {"agree": 2, "disagree": 0, "too_close_to_tell": 1}, "mean_difference": 0.187, "mean_absolute_difference_as_percent_of_the_mean_size": 58.9, "mean_absolute_difference_in_changes_between_members_as_percent_of_their_mean_size": 57.1}, "RPBE against r²SCAN+rVV10": {"on_each_member's_sign": {"agree": 0, "disagree": 3}, "on_each_pair's_order": {"agree": 2, "disagree": 0, "too_close_to_tell": 1}, "mean_difference": 0.607, "mean_absolute_difference_as_percent_of_the_mean_size": 191.6, "mean_absolute_difference_in_changes_between_members_as_percent_of_their_mean_size": 57.1}}}, {"quantity": "the adsorption energy, in eV", "methods_and_checks": ["Plane-wave PAW DFT on slabs in the DFT code, with no zero-point terms. A learned potential proposed the structures, r²SCAN+rVV10 converged them, and any other method is a single point on those. This sort of step missed our check against measurements. Against 3 measured activation energies of hydrides' and HCl's sticking on Si(001) and Ge(001), with zero-point terms added and the lowest of our mechanisms for each, r²SCAN+rVV10 was off by 0.33 eV on average (98% of their mean size), and too low in each. On the same structures the error was 0.26 eV (77%) in HSE06-D3(BJ), 0.21 eV (62%) in rev-vdW-DF2, 0.19 eV (57%) in RPBE. An apparent activation energy of sticking is only a rough measure of the saddle's energy from the gas. RPBE has no dispersion term, so can put a state that dispersion binds, as it does a large adsorbed molecule, far too high. The methods' agreement is therefore also counted without it."], "members": [{"member": "Si", "note": "Its own record lists a doubt. Its reaction energy is for the product in which AsH₂ goes to the Ge atom and H to the Si atom, and its other values are for a path on which AsH₂ goes to the Si atom and H to the Ge atom.", "r²SCAN+rVV10": -1.08, "HSE06-D3(BJ)": -1.26, "rev-vdW-DF2": -0.91, "RPBE": -0.47}, {"member": "Si₀.₅Ge₀.₅", "note": "Its own record lists a doubt. Its reaction energy is for the product in which AsH₂ goes to the Ge atom and H to the Si atom, and its other values are for a path on which AsH₂ goes to the Si atom and H to the Ge atom.", "r²SCAN+rVV10": -0.98, "HSE06-D3(BJ)": -1.14, "rev-vdW-DF2": -0.78, "RPBE": -0.36}, {"member": "Si₀.₇₅Ge₀.₂₅", "note": "Its own record lists a doubt. Its reaction energy is for the product in which AsH₂ goes to the Ge atom and H to the Si atom, and its other values are for a path on which AsH₂ goes to the Si atom and H to the Ge atom.", "r²SCAN+rVV10": -1.01, "HSE06-D3(BJ)": -1.19, "rev-vdW-DF2": -0.83, "RPBE": -0.39}], "agreement": {"margin": 0.03, "all methods but RPBE": {"on_each_member's_sign": {"agree": 3, "disagree": 0}, "on_each_pair's_order": {"agree": 2, "disagree": 0, "too_close_to_tell": 1}}, "all methods": {"on_each_member's_sign": {"agree": 3, "disagree": 0}, "on_each_pair's_order": {"agree": 2, "disagree": 0, "too_close_to_tell": 1}}, "HSE06-D3(BJ) against r²SCAN+rVV10": {"on_each_member's_sign": {"agree": 3, "disagree": 0}, "on_each_pair's_order": {"agree": 2, "disagree": 0, "too_close_to_tell": 1}, "mean_difference": -0.173, "mean_absolute_difference_as_percent_of_the_mean_size": 16.9, "mean_absolute_difference_in_changes_between_members_as_percent_of_their_mean_size": 20.0}, "rev-vdW-DF2 against r²SCAN+rVV10": {"on_each_member's_sign": {"agree": 3, "disagree": 0}, "on_each_pair's_order": {"agree": 2, "disagree": 0, "too_close_to_tell": 1}, "mean_difference": 0.183, "mean_absolute_difference_as_percent_of_the_mean_size": 17.9, "mean_absolute_difference_in_changes_between_members_as_percent_of_their_mean_size": 30.0}, "RPBE against r²SCAN+rVV10": {"on_each_member's_sign": {"agree": 3, "disagree": 0}, "on_each_pair's_order": {"agree": 2, "disagree": 0, "too_close_to_tell": 1}, "mean_difference": 0.617, "mean_absolute_difference_as_percent_of_the_mean_size": 60.3, "mean_absolute_difference_in_changes_between_members_as_percent_of_their_mean_size": 10.0}}}, {"quantity": "the reaction energy, in eV", "methods_and_checks": ["Plane-wave PAW DFT on slabs in the DFT code, with no zero-point terms. A learned potential proposed the structures, r²SCAN+rVV10 converged them, and any other method is a single point on those. This sort of step missed our check against measurements. Against 3 measured activation energies of hydrides' and HCl's sticking on Si(001) and Ge(001), with zero-point terms added and the lowest of our mechanisms for each, r²SCAN+rVV10 was off by 0.33 eV on average (98% of their mean size), and too low in each. On the same structures the error was 0.26 eV (77%) in HSE06-D3(BJ), 0.21 eV (62%) in rev-vdW-DF2, 0.19 eV (57%) in RPBE. An apparent activation energy of sticking is only a rough measure of the saddle's energy from the gas. RPBE has no dispersion term, so can put a state that dispersion binds, as it does a large adsorbed molecule, far too high. The methods' agreement is therefore also counted without it."], "members": [{"member": "Si", "note": "Its own record lists a doubt. Its reaction energy is for the product in which AsH₂ goes to the Ge atom and H to the Si atom, and its other values are for a path on which AsH₂ goes to the Si atom and H to the Ge atom.", "r²SCAN+rVV10": -2.15, "HSE06-D3(BJ)": -2.21, "rev-vdW-DF2": -1.87, "RPBE": -1.49}, {"member": "Si₀.₅Ge₀.₅", "note": "Its own record lists a doubt. Its reaction energy is for the product in which AsH₂ goes to the Ge atom and H to the Si atom, and its other values are for a path on which AsH₂ goes to the Si atom and H to the Ge atom.", "r²SCAN+rVV10": -2.08, "HSE06-D3(BJ)": -2.14, "rev-vdW-DF2": -1.75, "RPBE": -1.36}, {"member": "Si₀.₇₅Ge₀.₂₅", "note": "Its own record lists a doubt. Its reaction energy is for the product in which AsH₂ goes to the Ge atom and H to the Si atom, and its other values are for a path on which AsH₂ goes to the Si atom and H to the Ge atom.", "r²SCAN+rVV10": -2.09, "HSE06-D3(BJ)": -2.16, "rev-vdW-DF2": -1.8, "RPBE": -1.41}], "agreement": {"margin": 0.03, "all methods but RPBE": {"on_each_member's_sign": {"agree": 3, "disagree": 0}, "on_each_pair's_order": {"agree": 2, "disagree": 0, "too_close_to_tell": 1}}, "all methods": {"on_each_member's_sign": {"agree": 3, "disagree": 0}, "on_each_pair's_order": {"agree": 2, "disagree": 0, "too_close_to_tell": 1}}, "HSE06-D3(BJ) against r²SCAN+rVV10": {"on_each_member's_sign": {"agree": 3, "disagree": 0}, "on_each_pair's_order": {"agree": 2, "disagree": 0, "too_close_to_tell": 1}, "mean_difference": -0.0633, "mean_absolute_difference_as_percent_of_the_mean_size": 3.0, "mean_absolute_difference_in_changes_between_members_as_percent_of_their_mean_size": 14.3}, "rev-vdW-DF2 against r²SCAN+rVV10": {"on_each_member's_sign": {"agree": 3, "disagree": 0}, "on_each_pair's_order": {"agree": 2, "disagree": 0, "too_close_to_tell": 1}, "mean_difference": 0.3, "mean_absolute_difference_as_percent_of_the_mean_size": 14.2, "mean_absolute_difference_in_changes_between_members_as_percent_of_their_mean_size": 71.4}, "RPBE against r²SCAN+rVV10": {"on_each_member's_sign": {"agree": 3, "disagree": 0}, "on_each_pair's_order": {"agree": 2, "disagree": 0, "too_close_to_tell": 1}, "mean_difference": 0.687, "mean_absolute_difference_as_percent_of_the_mean_size": 32.6, "mean_absolute_difference_in_changes_between_members_as_percent_of_their_mean_size": 85.7}}}]}